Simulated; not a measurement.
{"formula": "CoPt3Bi8", "space_group": "P2/m", "property": "plasma frequency and Fermi velocity", "method": {"name": "r²SCAN+rVV10", "program": "The DFT code and BoltzTraP2 26.3.1", "known_error": "In our tests on 28 metals, its plasma frequencies missed the measured ones by 13% in the median and were mostly too high, most of all in the magnets Fe and FeSn, at 1.7 and 2.6 times the measured."}, "notes": ["BoltzTraP2 interpolated the bands from 1356 irreducible k-points. The sums over the Fermi surface are at 300 K, without spin–orbit coupling. The plasma frequency is Drude's, unscreened. All electrons are taken to have one mean free path λ, which isn't calculated. Correlations that make electrons heavier are left out.", "The remaining notes are on the crystal's structure and ground state.", "r²SCAN puts the magnetic metals Cr, Fe and Co too low in energy beside many of their compounds, so one that has been made can seem unstable, most of all where that element is among its competing phases."], "values": {"plasma_frequency_eV": 3.82, "rms_fermi_velocity_1e5_m_per_s": 6.64, "resistivity_times_mean_free_path_1e-16_ohm_m2": 24.1, "lowest_plasma_frequency_eV": 3.24, "highest_plasma_frequency_eV": 4.42, "resistivity_times_mean_free_path_along_best_axis_1e-16_ohm_m2": 17.9, "resistivity_times_mean_free_path_along_worst_axis_1e-16_ohm_m2": 32.9}, "structure": {"cell": {"a": 5.605, "b": 4.049, "c": 13.453, "beta": 90.16}, "sites": [["Co", "1a", 0, 0, 0], ["Pt", "1c", 0, 0, 0.5], ["Pt", "2n", 0.4996, 0.5, 0.7547], ["Bi", "2m", 0.2071, 0, 0.686], ["Bi", "2m", 0.2126, 0, 0.1698], ["Bi", "2n", 0.2691, 0.5, 0.9371], ["Bi", "2n", 0.2884, 0.5, 0.4294]], "relaxed_in": "r²SCAN+rVV10", "starting_structure": "a calculated one, made by putting other elements into a structure from the Materials Project or the Crystallography Open Database and relaxing it with the learned potential PET-OMat"}, "ground_state": {"method": "r²SCAN+rVV10", "program": "dft", "energy_above_hull_meV_per_atom": 50, "magnetic_order": "none"}, "notes_on_the_results": {"notes": ["The plasma frequency is 4.42 eV along b, 3.70 at 16° from the normal to the bc plane and 3.24 at 16° from c, with a root mean square of 3.82. On their own k-mesh, these sums have 0.32 states per eV and atom at the Fermi level.", "The resistivity times λ is 17.9 × 10⁻¹⁶ Ω m² along b, 26.2 at 11° from the normal to the bc plane and 32.9 at 11° from c, with a harmonic mean of 24.1."]}, "run_times": {"this_property": ["r²SCAN+rVV10 single point with band energies, 8 runs (12 atoms, 140 k-points): from 16 s (bands at 75 k-points) to 39 s (bands at 678 k-points) on 16 vCPUs (AMD EPYC), summing to 3.9 min.", "BoltzTraP2, band interpolation and Boltzmann transport, 4 runs (12 atoms, 11 bands): from 7 s (75 irreducible k-points) to 19 s (1,356 irreducible k-points) on 4 vCPUs (AMD EPYC), summing to 45 s.", "Together these used 65 vCPU-minutes."]}}